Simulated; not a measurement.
{"formula": "LiMgVO4", "space_group": "Cmcm", "property": "band gap", "method": {"name": "HSE06, without phonons or spin–orbit coupling, but for the values that name the coupling", "program": "dft"}, "notes": ["Coordinates of k are in the reciprocal axes of the conventional cell."], "values": {"band_gap_eV": 5.06, "gap_type": "indirect", "valence_top_at": "zone-boundary point k = (0, 1, 0)", "conduction_bottom_at": "Γ", "least_direct_gap_eV": 5.22, "least_direct_gap_at": "zone-boundary point k = (0, 1, 0)", "band_gap_with_spin_orbit_eV": 5.06}, "measured": ["Measured: band gap 3.43 eV (powder, UV-Vis diffuse reflectance)."], "structure": {"cell": {"a": 5.624, "b": 8.571, "c": 6.216}, "sites": [["Li", "4c", 0, 0.3376, 0.25], ["Mg", "4a", 0, 0, 0], ["V", "4c", 0, 0.6455, 0.25], ["O", "8f", 0, 0.241, 0.5298], ["O", "8g", 0.2448, 0.5199, 0.25]], "relaxed_in": "r²SCAN", "starting_structure": "a measured one from the Crystallography Open Database"}, "ground_state": {"method": "r²SCAN", "program": "dft", "energy_above_hull_meV_per_atom": 0, "band_gap_eV": 3.8, "magnetic_order": "none"}, "notes_on_the_results": {"notes": ["Spin–orbit coupling doesn't change the gap in r²SCAN on this structure, and so is taken not to change HSE06's."], "on_the_method": {"known_error": "In our tests on 35 oxides of early transition metals to which it gave over 4 eV, HSE06's gap was always wider than the measured one, mostly an edge of absorption, by 1.0 eV on average."}}, "run_times": {"this_property": ["HSE06 single point with band energies (14 atoms, 45 k-points, bands at 5 k-points): 13 s on 16 vCPUs (AMD EPYC).", "r²SCAN+SOC single point with band energies (14 atoms, 60 k-points, with a search for the band edges over many further k-points): 11 s on 16 vCPUs (AMD EPYC).", "Together these used 6.4 vCPU-minutes.", "Of these, the runs added for a study of the band edges with spin–orbit coupling (methods run: r²SCAN+SOC) used 2.9 vCPU-minutes.", "A calculation may also rest on runs that weren't added for it."]}}